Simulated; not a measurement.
{"formula": "La8PdPt5", "space_group": "I-4", "property": "relaxed structure and formation energy", "method": {"name": "r²SCAN", "program": "our DFT code", "known_error": "On alloys and other crystals with few anions or none in our tests, it missed measured formation enthalpies by 0.05 eV per atom and volumes by 1.5% on average. Its competing phases and elements may have used any of our builds. Put on one zero, their energies agreed within 0.13 meV per atom in nine of ten, but about one magnetic run in fifty ended in another state."}, "notes": ["A learned potential took the relaxation's first steps, and DFT finished it. No distortion of lower symmetry was looked for, except any that an order of spins or orbitals brings, so the crystal may be unstable against one.", "The values with spin–orbit coupling rest on a further run, with no atom moved. All the others leave it out. In our tests on six compounds, our DFT code and VASP differed by 0.01 eV per atom on average in the coupling's effect on the formation energy.", "The hull is built from a list of measured and predicted phases of these elements, in the same method. Most of those were relaxed by a learned potential and then loosely by DFT, which in a few left the potential's cell as it was.", "In our tests the cohesive energies of 22 transition metals missed by 0.4 eV per atom on average, and a compound carries its elements' errors in proportion.", "The states at the Fermi level are averaged over about 0.1 eV.", "A label such as La1 counts that element's sites, in the structure's order.", "The formation energy is relative to double hcp La, fcc Pd (ferromagnetic in r²SCAN, unlike the real metal; the moments lower that metal by about 10 meV per Pd atom) and fcc Pt.", "Our list of phases has no other structure of this formula, so none was compared."], "values": {"formation_energy_eV_per_atom": -1.049, "energy_above_hull_meV_per_atom": 16, "cohesive_energy_eV_per_atom": 5.62, "band_gap_eV": 0.0, "states_at_fermi_level_per_eV_per_atom": 1.06, "unenhanced_sommerfeld_coefficient_mJ_per_K2_per_mol_of_atoms": 2.5, "density_g_per_cm3": 9.48, "volume_Å3_per_atom": 27.43, "magnetic_order": "none", "formation_energy_with_spin_orbit_eV_per_atom": -1.027, "band_gap_with_spin_orbit_eV": 0.0, "states_at_fermi_level_with_spin_orbit_per_eV_per_atom": 1.05, "dimensions_of_bonding": 3, "is_polar": false, "nearest_neighbours_Å": {"La–Pt": 2.91, "La–Pd": 2.96}, "neighbours": {"La1": "5 Pt (2 at 2.91 to 2.93 and 3 at 3.42 to 3.45 Å), 1 Pd at 2.96 Å and 5 La at 3.63 to 3.99 Å", "La2": "5 Pt (3 at 2.91 to 2.94 and 2 at 3.41 to 3.45 Å), 1 Pd at 3.47 Å and 5 La at 3.67 to 3.99 Å", "Pd": "8 La (4 at 2.96 and 4 at 3.47 Å)", "Pt1": "8 La (4 at 2.93 and 4 at 3.42 Å)", "Pt2": "8 La (4 at 2.91 to 2.94 and 4 at 3.41 to 3.45 Å)"}, "lowest_mixture_of_other_formulas": [{"formula": "La4Pt3", "space_group": "R-3c", "share_of_atoms": 0.556, "formation_energy_eV_per_atom": -1.126, "structure_is_from": "Alexandria"}, {"formula": "La2PdPt", "space_group": "P2_1/m", "share_of_atoms": 0.286, "formation_energy_eV_per_atom": -1.068, "structure_is_from": "Alexandria"}, {"formula": "La7Pt3", "space_group": "P6_3mc", "share_of_atoms": 0.159, "formation_energy_eV_per_atom": -0.844, "structure_is_from": "the Materials Project"}], "energy_above_that_mixture_meV_per_atom": 16}, "structure": {"cell": {"a": 9.173, "c": 9.129}, "sites": [["La", "8g", 0.0564, 0.3103, 0.9324], ["La", "8g", 0.0599, 0.1947, 0.3204], ["Pd", "2a", 0, 0, 0], ["Pt", "2c", 0, 0.5, 0.25], ["Pt", "8g", 0.1263, 0.2493, 0.6273]], "relaxed_in": "r²SCAN", "before_relaxation": {"source": "a calculated one from the Alexandria database", "space_group": "I-4", "cell": {"a": 9.181, "c": 9.142}, "sites": [["La", "8g", 0.0572, 0.3114, 0.9333], ["La", "8g", 0.0604, 0.1936, 0.3188], ["Pd", "2a", 0, 0, 0], ["Pt", "2c", 0, 0.5, 0.25], ["Pt", "8g", 0.1277, 0.2492, 0.627]]}}, "notes_on_the_results": {"notes": ["The relaxed crystal is itself among the listed phases, one from Alexandria.", "No lower state came from starting with parallel or opposed spins."]}, "run_times": {"relaxation_and_ground_state": ["The learned potential PET-MAD, first guess at the structure, which DFT may not use (14 atoms): 19 s on 4 vCPUs (AMD EPYC).", "Our DFT code, r²SCAN single point, 2 runs (14 atoms): 17 s (96 k-points, light settings) and 37 s (3×3×3 k-mesh, spin-polarised) on 4 vCPUs (AMD EPYC).", "Our DFT code, r²SCAN single point, 19 runs: from 13 s (14 atoms, 96 k-points, spin-polarised, light settings) to 37 s (28 atoms, 48 k-points, spin-polarised, light settings) on 16 vCPUs (AMD EPYC), summing to 7.0 min.", "Our DFT code, r²SCAN relaxation (14 atoms, 96 k-points, 5 steps): 21 s on 16 vCPUs (AMD EPYC).", "Our DFT code, r²SCAN single point with band energies (14 atoms, 108 k-points, bands at 89 k-points): 37 s on 16 vCPUs (AMD EPYC).", "Our DFT code, r²SCAN single point with density of states (14 atoms, 4×4×4 k-mesh, 8×8×8 k-mesh for the density of states): 23 s on 16 vCPUs (AMD EPYC).", "Our DFT code, r²SCAN+SOC single point with density of states (14 atoms, 4×4×4 k-mesh, 8×8×8 k-mesh for the density of states): 1.8 min on 16 vCPUs (AMD EPYC).", "Together these used 2.8 vCPU-hours."]}}